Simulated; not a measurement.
{"formula": "C16H13Cl5CoN4", "space_group": "P-1", "property": "orbital make-up of the electronic states", "method": {"name": "r²SCAN+rVV10, with Löwdin's projections of the states", "program": "our DFT code", "known_error": "In our tests on 61 crystals, our DFT code and VASP agreed within 0.05 eV on a centre and 1 point on a share nine times in ten, but another choice of orbitals often changes a share by 10 to 60% of itself, and typically moves a centre by 0.1 eV, or by 0.3 for an early metal's d and 0.7 for a metal's p."}, "notes": ["Our DFT code projects the states on free atoms' orbitals, made orthogonal by Löwdin's method, and our own script averages over energy, so counts and shares are approximate.", "A shell's centre is the mean energy of the middle 80% of its filled states, over all its element's atoms, and its marks are the means around their 10% and 90% points. Its count includes its share of the bonds, so a formally empty shell has one too.", "Energies are from the valence-band top, and states are counted down to −12 eV. A shell may have gaps between its marks, so its centre is a mean and needn't be a level. Weight in a distant band can pull a mark far out, and the centre too.", "The shares of the highest filled and the lowest empty state are means over any states that are degenerate with them. Those within 0.3 eV can differ, since a flatter band nearby can outweigh that state.", "The rest of the states lies in shells that aren't named, such as most elements' outer s, or in no orbital, as between the atoms. Most metals' empty p shells aren't projected on, so their neighbours' counts and shares take in part of that weight.", "The remaining notes are on the crystal's structure and ground state.", "Without a U, the gap in r²SCAN+rVV10 of a compound with moments on an open d shell can be several times too narrow.", "r²SCAN+rVV10 can choose the wrong magnetic order, or give one to a crystal that really has none."], "caution": "Some of these results are doubtful; see the notes after them.", "structure": {"cell": {"a": 6.162, "b": 10.179, "c": 15.399, "alpha": 75.53, "beta": 78.79, "gamma": 73.88}, "sites": [["Co", "2i", 0.1196, 0.3806, 0.2927], ["C", "2i", 0.2649, 0.2597, 0.8789], ["C", "2i", 0.2636, 0.6787, 0.4395], ["C", "2i", 0.2753, 0.1765, 0.9635], ["C", "2i", 0.2867, 0.7635, 0.3561], ["C", "2i", 0.2838, 0.7784, 0.8767], ["C", "2i", 0.2862, 0.9646, 0.6917], ["C", "2i", 0.299, 0.6935, 0.9607], ["C", "2i", 0.3046, 0.0506, 0.6081], ["C", "2i", 0.4231, 0.1915, 0.0172], ["C", "2i", 0.4141, 0.8785, 0.8464], ["C", "2i", 0.4137, 0.9727, 0.7565], ["C", "2i", 0.4316, 0.8558, 0.3392], ["C", "2i", 0.4447, 0.7084, 0.0158], ["C", "2i", 0.4499, 0.1424, 0.5906], ["C", "2i", 0.4631, 0.6287, 0.1033], ["C", "2i", 0.4816, 0.2328, 0.5071], ["N", "2i", 0.3803, 0.6832, 0.5048], ["N", "2i", 0.3954, 0.3537, 0.8485], ["N", "2i", 0.445, 0.1105, 0.1012], ["N", "2i", 0.4542, 0.9401, 0.2573], ["H", "2i", 0.1539, 0.2553, 0.8338], ["H", "2i", 0.155, 0.6061, 0.4586], ["H", "2i", 0.1706, 0.1014, 0.9879], ["H", "2i", 0.1714, 0.769, 0.8341], ["H", "2i", 0.1763, 0.8933, 0.7065], ["H", "2i", 0.1943, 0.7629, 0.3031], ["H", "2i", 0.1977, 0.6166, 0.9858], ["H", "2i", 0.2097, 0.0496, 0.5559], ["H", "2i", 0.3434, 0.0381, 0.1266], ["H", "2i", 0.3541, 0.6215, 0.5679], ["H", "2i", 0.3823, 0.418, 0.7856], ["H", "2i", 0.3667, 0.5504, 0.1339], ["H", "2i", 0.3991, 0.2373, 0.45], ["Cl", "2i", 0.0833, 0.4089, 0.1451], ["Cl", "2i", 0.0879, 0.1733, 0.3814], ["Cl", "2i", 0.0923, 0.925, 0.1315], ["Cl", "2i", 0.1315, 0.4434, 0.6499], ["Cl", "2i", 0.4796, 0.3955, 0.2952]], "relaxed_in": "r²SCAN+rVV10", "starting_structure": "a measured one from the Crystallography Open Database"}, "values": {"filled_shells": {"Co 3d": {"electrons_per_atom": 7.3, "centre_eV": -2.1, "lower_mark_eV": -4.3, "upper_mark_eV": 0.0}, "C 2p": {"electrons_per_atom": 2.5, "centre_eV": -6.3, "lower_mark_eV": -10.0, "upper_mark_eV": -2.7}, "N 2p": {"electrons_per_atom": 3.1, "centre_eV": -6.74, "lower_mark_eV": -10.6, "upper_mark_eV": -2.4}, "H 1s": {"electrons_per_atom": 0.6, "centre_eV": -7.33, "lower_mark_eV": -10.6, "upper_mark_eV": -5.1}, "Cl 3p": {"electrons_per_atom": 5.7, "centre_eV": -2.3, "lower_mark_eV": -3.9, "upper_mark_eV": -1.1}}, "shares_within_0.3_eV_of_the_valence_band_top_percent": {"Co 3d": 79, "Cl 3p": 20, "the rest": 1}, "shares_within_0.3_eV_of_the_conduction_band_bottom_percent": {"C 2p": 68, "N 2p": 26, "Cl 3p": 3, "the rest": 2}, "shares_of_the_highest_filled_state_percent": {"Co 3d": 77, "Cl 3p": 21, "the rest": 1}, "shares_of_the_lowest_empty_state_percent": {"C 2p": 67, "N 2p": 28, "Cl 3p": 2, "the rest": 2}, "other_spins_edge_below_the_valence_band_top_eV": 0.93, "other_spins_edge_above_the_conduction_band_bottom_eV": 0.01, "top_and_bottom_have_opposite_spins": false}, "ground_state": {"method": "r²SCAN+rVV10", "program": "our DFT code", "energy_above_hull_meV_per_atom": 212, "magnetic_order": "ferromagnetic", "kind_of_order_is_decided_in_this_method": false}, "notes_on_the_results": {"notes": ["What a shell has below the lowest energy that is counted, as in the 2s bands of N, O and F, is left out, so its count can be short. That limit may run through a band here, so the marks and centres of C 2p, N 2p and H 1s may depend on it.", "The remaining notes are on the crystal's structure and ground state.", "The magnetic order is undecided, since the lowest states are too close to rank with confidence."]}, "run_times": {"this_property": ["Our DFT code, r²SCAN+rVV10 single point with density of states (78 atoms, 45 k-points, 240-point k-mesh for the density of states, spin-polarised): 13 min on 16 vCPUs (Intel Xeon)."]}}